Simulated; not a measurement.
{"formula": "Fe2SiO4", "space_group": "Pnma", "property": "magnetic ground state among collinear orders", "method": {"name": "r²SCAN+U (U = 2.5 eV on Fe)", "program": "dft", "known_error": "On oxides and halides with a U in our tests, it told rightly whether a magnet has a net moment or is an antiferromagnet in 158 of 184, missed measured ordered moments by 0.3 μB on average, and gave an order to 10 of 11 that really have none. Its competing phases and elements may have used one too. Put on one zero, their energies agreed within 0.13 meV per atom in nine of ten, but about one magnetic run in fifty ended in another state."}, "notes": ["The moments are spins alone, and a site's is that within a sphere whose radius is about 0.4 of its atom's shortest bond.", "A label such as Fe1 counts that element's sites, in the structure's order.", "In our tests on oxides, the gap in r²SCAN with a U missed measured ones by 0.5 eV on average, and was about as often too wide as too narrow."], "caution": "Some of these results are doubtful; see the notes after them.", "values": {"magnetic_order": "antiferromagnetic", "kind_of_order_is_decided_in_this_method": true, "net_moment_μB_per_formula_unit": 0.0, "site_moments_μB": {"Fe1": [3.49, -3.49], "Fe2": [3.45, -3.45], "O1": [0.04, -0.04], "O2": [0.08, -0.08]}, "list_of_orders": [{"order": "the ground state's order (spins opposed in none of the Fe1–Fe1 pairs at 3.05 Å, all of the Fe1–Fe2 pairs at 3.63 Å and all of the Fe1–Fe1 pairs at 5.78 Å)", "energy_meV_per_magnetic_atom": -14.5}, {"order": "spins opposed in half of the Fe1–Fe1 pairs at 3.05 Å, 3/4 of the Fe1–Fe2 pairs at 3.63 Å and half of the Fe1–Fe1 pairs at 5.78 Å", "energy_meV_per_magnetic_atom": -12.8}, {"order": "spins opposed in all of the Fe1–Fe1 pairs at 3.05 Å, half of the Fe1–Fe2 pairs at 3.63 Å and none of the Fe1–Fe1 pairs at 5.78 Å", "energy_meV_per_magnetic_atom": -12.0}, {"order": "parallel spins", "energy_meV_per_magnetic_atom": 0}]}, "structure": {"cell": {"a": 10.501, "b": 6.102, "c": 4.833}, "sites": [["Fe", "4a", 0, 0, 0], ["Fe", "4c", 0.22, 0.25, 0.4846], ["Si", "4c", 0.4024, 0.25, 0.9306], ["O", "4c", 0.0461, 0.25, 0.709], ["O", "4c", 0.4087, 0.25, 0.2671], ["O", "8d", 0.1664, 0.5365, 0.291]], "relaxed_in": "r²SCAN+U (U = 2.5 eV on Fe)", "starting_structure": "a measured one from the Crystallography Open Database"}, "measured": ["The measured magnetic order is antiferromagnetic, at low temperature (quoted by Draine, arXiv:astro-ph/9603053, 1996).", "A real order can be non-collinear, or repeat over a longer distance than any of the few arrangements that are calculated."], "ground_state": {"method": "r²SCAN+U", "program": "dft", "energy_above_hull_meV_per_atom": 0}, "notes_on_the_results": {"notes": ["By their coarse meshes of k-points, the list's energies can be several meV off.", "The lowest calculated mixture of competing phases rests on the fitted energy of Fe, with which that metal's compounds are usually off by 0.1 eV for each of its atoms, and seldom by over 0.3. Alloys and other metal-rich compounds of Fe are left out in r²SCAN+U, and one of them might lower the mixture.", "Spins are parallel out to 3.31 Å, and opposed in all of the Fe1–Fe2 pairs at 3.63 Å and in all at 3.72 Å. The spins form alternating (001) layers, 2.4 Å apart.", "This is the lowest state found from 38 collinear starts. The list's distances and energies, per Fe, are from rougher runs with fewer k-points, on the structure relaxed from parallel spins. With the full k-points, and relaxed only where that promised a gain, this state lies 14.5 meV per Fe below parallel spins. Relaxing this order promised next to no gain, so its structure is the one to which the parallel start relaxed. The list leaves out further states, from −11.8 up.", "The electrons with a U may settle in several states, and this is the lowest that a search found in this cell."]}}